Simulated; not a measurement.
{"formula": "TiCuZn", "space_group": "P-62m", "property": "plasma frequency and Fermi velocity", "method": {"name": "r²SCAN", "program": "The DFT code and BoltzTraP2 26.3.1", "known_error": "In our tests on 28 metals, its plasma frequencies missed the measured ones by 13% in the median and were mostly too high, most of all in the magnets Fe and FeSn, at 1.7 and 2.6 times the measured."}, "notes": ["BoltzTraP2 interpolated the bands from 357 irreducible k-points. The sums over the Fermi surface are at 300 K, without spin–orbit coupling. The plasma frequency is Drude's, unscreened. All electrons are taken to have one mean free path λ, which isn't calculated. Correlations that make electrons heavier are left out.", "These are the figures of the magnetic order that is given, and can change much with that order.", "The remaining notes are on the crystal's structure and ground state.", "r²SCAN can give a metal moments that are too large, or that the real one lacks, and can choose the wrong order."], "caution": "The crystal's structure or ground state is in some doubt; see the notes after the results.", "values": {"plasma_frequency_eV": 2.83, "rms_fermi_velocity_1e5_m_per_s": 2.94, "resistivity_times_mean_free_path_1e-16_ohm_m2": 20.0, "lowest_plasma_frequency_eV": 1.8, "highest_plasma_frequency_eV": 4.18, "resistivity_times_mean_free_path_along_best_axis_1e-16_ohm_m2": 10.0, "resistivity_times_mean_free_path_along_worst_axis_1e-16_ohm_m2": 39.9, "spin_polarisation_of_current_percent": -32}, "structure": {"cell": {"a": 7.085, "c": 2.892}, "sites": [["Ti", "3f", 0.3846, 0, 0], ["Cu", "1a", 0, 0, 0], ["Cu", "2d", "1/3", "2/3", 0.5], ["Zn", "3g", 0.7158, 0, 0.5]], "relaxed_in": "r²SCAN", "starting_structure": "a calculated one from the Alexandria database"}, "ground_state": {"method": "r²SCAN", "program": "dft", "energy_above_hull_meV_per_atom": 29, "magnetic_order": "ferromagnetic", "kind_of_order_is_decided_in_this_method": false}, "notes_on_the_results": {"notes": ["The plasma frequency is 1.80 eV in the ab plane and 4.18 along c, with a root mean square of 2.83.", "The resistivity times λ is 39.9 × 10⁻¹⁶ Ω m² in the ab plane and 10.0 along c, with a harmonic mean of 20.0.", "The mean plasma frequency is 1.65 eV for the majority spin and 2.30 eV for the minority spin, which add in squares. In these sums the two spins have 0.26 and 0.23 states per eV and atom, with root-mean-square velocities of 2.36 and 3.47 × 10⁵ m/s. With one relaxation time, the current's spin polarisation is 32%, in favour of the minority spin.", "The remaining notes are on the crystal's structure and ground state.", "The magnetic order is undecided, since the lowest states are too close to rank with confidence."]}, "run_times": {"this_property": ["r²SCAN single point with band energies, 5 runs (9 atoms, 960 k-points, spin-polarised): from 16 s (bands at 72 k-points) to 50 s (bands at 320 k-points) on 16 vCPUs (AMD EPYC), summing to 2.9 min.", "BoltzTraP2, band interpolation and Boltzmann transport, 3 runs (9 atoms): from 8 s (13 bands, 72 irreducible k-points) to 11 s (15 bands, 357 irreducible k-points) on 4 vCPUs (AMD EPYC), summing to 28 s.", "Together these used 47 vCPU-minutes."]}}